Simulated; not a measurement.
{"formula": "K3Na(SO3)2", "space_group": "P-3m1", "property": "refractive index and optical absorption", "method": {"name": "r²SCAN by independent particles, moved to HSE06's gap, without excitons, local fields, phonons or spin–orbit coupling", "program": "dft", "known_error": "In our tests on 54 crystals with direct gaps over 1.2 eV, it missed the refractive index measured below the gap by 3% on average, while Abbe numbers were about a quarter too high, and absorption near the edge was often only half the measured."}, "notes": ["The onsets share the error of HSE06's gap. In our tests on 19 crystals other than halides to which it gave over 6 eV, HSE06 missed the measured gap, mostly an edge of absorption, by 0.65 eV on average, and was usually too narrow.", "The remaining notes are on the crystal's structure and ground state.", "The gap in r²SCAN is typically 20 to 30% too narrow, by our tests."], "structure": {"cell": {"a": 5.721, "c": 6.859}, "sites": [["K", "1a", 0, 0, 0], ["K", "2d", "1/3", "2/3", 0.3306], ["Na", "1b", 0, 0, 0.5], ["S", "2d", "1/3", "2/3", 0.8018], ["O", "6i", 0.1917, 0.8083, 0.7127]], "relaxed_in": "r²SCAN", "starting_structure": "a calculated one from the Alexandria database"}, "values": {"refractive_index_at_long_wavelengths": 1.59, "electronic_permittivity": 2.54, "refractive_index_at_589_nm": 1.61, "refractive_index_at_589_nm_by_polarisation": {"across c": 1.63, "along c": 1.56}, "birefringence_at_long_wavelengths": 0.07, "birefringence_at_589_nm": 0.073, "abbe_number": 52, "onset_of_direct_absorption_at_1_per_μm_eV": 6.39, "onset_above_band_gap_eV": 0.2, "onset_of_direct_absorption_at_10_per_μm_eV": 6.47, "direct_absorption_at_589_nm_per_μm": 0, "efficiency_of_an_ideal_solar_cell_0.5_μm_thick_by_direct_absorption_percent": 0.0}, "ground_state": {"method": "r²SCAN", "program": "dft", "energy_above_hull_meV_per_atom": 81, "magnetic_order": "none"}, "notes_on_the_results": {"notes": ["Every transition is moved up by 1.05 eV, which makes the least direct gap 6.39 eV, as in HSE06. The band gap in HSE06 is 6.19 eV, and without phonons nothing is absorbed between the two.", "The transition across r²SCAN's least direct gap, at A, is forbidden or nearly so: its Kane energy 2|p|²/m is under 0.01 eV. The first transition at that point whose mean Kane energy is 1 eV or more lies 0.45 eV higher. But absorption is strong just above that gap, so the transition across the least direct gap doesn't describe the edge.", "The polarisations' onsets lie close together: their spread, from where one reaches 1 per μm to where all do, is 0.01 eV.", "Up to 13 eV, the mean ε₂, smoothed by 0.1 eV, has peaks of 1.9 at 6.8 eV, 1.8 at 8.7 eV, 2.1 at 10.3 eV and 3.2 at 12.3 eV."]}, "run_times": {"this_property": ["HSE06 single point with band energies (12 atoms, 36 k-points, bands at 4 k-points): 27 s on 16 vCPUs (Intel Xeon).", "r²SCAN single point with independent-particle optics (12 atoms, 100 k-points, 83 bands, k·p interpolation between the k-points): 20 s on 4 vCPUs (Intel Xeon).", "r²SCAN single point with independent-particle optics (12 atoms, 100 k-points, 1 k-point for the optics, 25 empty bands): 7 s on 4 vCPUs (Intel Xeon).", "Together these used 9.0 vCPU-minutes."]}}